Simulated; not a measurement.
{"material": "amorphous SiO₂/largely crystalline HfO₂ with an oxide layer of 50% Ge and 50% Sr, at 3.6×10¹⁴ cations/cm²", "family": "thinner and thicker dipole layers between amorphous silica and largely crystalline hafnia", "design": {"dopant": "Sr", "codopant": "Ge", "share": 50, "cations": 4}, "added_cations_1e14_per_cm2": {"Ge": 1.81, "Sr": 1.81}, "method": "Learned potentials made this structure. NEP89 quenched the two films, and PET-MAD relaxed them, and then, with every mass set to 25 u, melted the middle of the stack at 5000 K, held it at 3200 K for 4.5 ps, cooled it to 1400 K in 9 ps and then to 100 K, and relaxed it. r²SCAN at 500 eV (PAW, Γ point, dipole correction) then relaxed it for up to 12 steps, towards 0.12 eV/Å. Atoms tagged 0 stayed where the potentials put them, and those tagged 2 moved as one body. The undoped stacks' and crystalline oxides' values were calculated beforehand in the DFT code, with the same PAW files. A threshold shift is the vacuum step of a blank, which is the same stack with a layer of HfO₂, less this stack's. The blank's layer has as many cations as this one. What HSE06 adds to the blank is taken from a blank with eight. No cell was tested for whether bonds still join the silica to the hafnia.", "check_against_measurements": "At this dose the method failed its check. With La, Al and Y, mean shifts from the blank were 0.165 V off, where predicting no shift gives 0.166, though the three came out in the measured order. From the stack with no layer, which wasn't the check's zero, they were 0.05 V off. The measured values were interpolated or scaled from other doses, and the other elements and quantities are unchecked at this one. No measured shift was compared for Ge. Measured with Sr alone, in other stacks: the most negative of five caps of unknown dose (Kirsch et al., Applied Physics Letters, 2008), whose shifts were 0.25 to 0.6 V in size (Sivasubramani et al., VLSI Symposium 2007).", "limits": "There is no silicon channel, gate metal or fixed charge, and the layer was put at the interface by hand. The potentials have no explicit long-range electrostatics. PET-MAD's energies favour large dipoles more than r²SCAN's do, so it probably exaggerates differences between layers. The slab's free faces can set its gap. The melt's height is fixed by an assumed volume for each oxide, which the added thickness mostly repeats.", "note": "This is one small glass. Its step scatters from glass to glass by 0.6 to 1.2 V, depending on the layer, so only the mean of many is a prediction. A state's shares are as the DFT code divides it among the atoms, and another division would give other shares.", "zero_of_the_shifts": "The blank only adds HfO₂ to HfO₂, which should shift nothing, yet its vacuum step lies 0.21 ± 0.05 V from that of the stack with no layer, for an unknown cause. So the zero of these shifts is unsure by about that much, and those from the blank were mostly more negative than the measured ones.", "threshold_shift_of_all_cells_V": {"mean": -0.44, "standard_error": 0.072, "cells": 128, "mean_from_the_stack_with_no_layer": -0.226}, "r2SCAN": {"vacuum_step_hafnia_less_silica_eV": -0.615, "slab_gap_eV": 1.741, "highest_filled_state_shares": {"O": 0.93, "Si": 0.0, "Hf": 0.07, "Ge": 0.0, "Sr": 0.0}, "lowest_empty_state_shares": {"O": 0.52, "Si": 0.04, "Hf": 0.01, "Ge": 0.42, "Sr": 0.0}, "threshold_shift_V": -0.759, "largest_force_left_eV_per_angstrom": 2.31, "dopants": {"Ge": {"effective_coordination_number": 3.24, "oxygen_bond_angstrom": 1.747, "share_of_its_oxygens_on_Si": 0.38, "share_of_its_oxygens_on_Hf": 0.62}, "Sr": {"effective_coordination_number": 4.57, "oxygen_bond_angstrom": 2.485, "share_of_its_oxygens_on_Si": 0.38, "share_of_its_oxygens_on_Hf": 0.75}}, "Si_O_Si_bridges": 43, "oxygens_on_one_Si": 10, "O_O_bonds": 0}, "structure_from_the_learned_potentials": {"cell_angstrom": [10.5, 10.5, 28.0], "elements": "O O O O Si O Si O O O O O Si O O Si Si Si O Si Si O O O Si O Si O O Si O O O Si O O O O O Si Si O O Si O O O O O Si Si O O O O O O Si Si O Si O O O Si Si O O Si O O Si O Hf Hf O O O O O O O O O O O O Hf O O Hf Hf O O O Hf Hf O O Hf O Hf Hf O Hf Hf Hf Hf O O Hf O Hf O O O O O O O O O O Hf O O O O Hf Hf Hf Hf O O O O Hf O Hf O O Hf O O Ge Sr Sr O O O O O Ge O", "tags": "0100111100100001010001101111000100100000111011001000101111110001101011012121122222111221122212221112111211211122221211112111212221121222222121111111111111", "positions_angstrom": [[7.958, 3.794, 7.744], [6.28, 8.684, 10.089], [5.118, 6.359, 5.444], [9.864, 5.05, 6.193], [2.952, 9.575, 9.752], [10.321, 0.3, 10.135], [3.049, 4.236, 11.118], [9.348, 3.023, 13.55], [9.252, 0.925, 7.895], [0.346, 1.408, 5.762], [5.851, 6.31, 10.977], [6.62, 9.999, 7.758], [1.799, 3.466, 8.706], [5.679, 4.941, 7.532], [5.818, 0.955, 5.584], [9.91, 1.474, 13.454], [1.825, 1.175, 6.44], [7.76, 1.149, 11.591], [1.164, 7.209, 6.65], [4.845, 2.131, 6.135], [5.746, 4.946, 5.9], [6.328, 3.85, 9.824], [9.894, 5.043, 11.968], [1.703, 10.051, 6.445], [0.948, 1.379, 10.624], [8.449, 2.609, 11.26], [6.863, 7.553, 11.062], [7.063, 8.242, 12.491], [5.318, 7.782, 7.773], [0.31, 5.913, 7.224], [3.46, 8.271, 6.098], [1.988, 5.439, 11.413], [8.858, 8.914, 8.924], [5.643, 9.071, 8.706], [3.094, 8.636, 10.995], [2.117, 8.838, 8.524], [7.311, 4.863, 5.435], [4.976, 3.59, 5.383], [1.847, 2.175, 7.728], [2.095, 8.552, 6.925], [9.448, 7.469, 9.554], [8.73, 0.521, 12.804], [7.78, 0.46, 10.128], [9.296, 1.217, 6.265], [1.696, 2.722, 17.156], [3.128, 3.941, 9.493], [4.357, 10.012, 9.024], [9.771, 6.56, 8.25], [8.193, 6.918, 10.387], [6.4, 3.652, 8.216], [5.002, 7.804, 6.173], [8.697, 2.614, 5.689], [0.177, 7.271, 10.614], [8.28, 0.032, 5.716], [0.618, 1.409, 12.268], [2.543, 2.874, 11.799], [4.557, 4.358, 11.711], [9.032, 0.012, 9.212], [8.776, 3.886, 12.264], [0.848, 7.115, 13.196], [6.719, 10.214, 6.12], [3.318, 1.574, 5.862], [5.481, 2.404, 7.645], [0.788, 2.81, 9.85], [1.255, 4.082, 17.907], [8.514, 4.124, 6.247], [2.288, 0.512, 10.297], [6.064, 8.851, 5.496], [6.039, 4.73, 11.185], [6.328, 0.812, 12.254], [1.253, 4.799, 7.957], [0.606, 6.235, 11.873], [6.262, 2.37, 20.793], [6.178, 0.52, 17.388], [7.727, 2.368, 22.186], [0.132, 0.883, 14.727], [7.188, 6.37, 17.605], [1.009, 5.87, 20.796], [1.009, 9.375, 20.793], [1.012, 2.373, 20.803], [8.985, 9.383, 20.595], [3.773, 7.624, 22.552], [4.849, 0.658, 19.006], [2.505, 4.166, 18.949], [6.187, 0.262, 15.286], [6.579, 4.116, 22.615], [3.736, 9.384, 20.596], [8.892, 9.48, 18.451], [4.378, 9.446, 13.848], [3.771, 4.122, 22.563], [5.149, 7.618, 21.086], [7.731, 5.867, 22.185], [4.373, 1.8, 16.711], [1.334, 7.623, 22.605], [8.987, 2.371, 20.604], [5.143, 0.62, 21.085], [3.901, 0.328, 15.323], [5.01, 3.746, 18.938], [3.099, 1.329, 13.843], [10.393, 0.623, 21.088], [7.031, 4.7, 15.533], [5.478, 7.702, 17.035], [3.231, 9.273, 18.504], [6.584, 7.618, 22.611], [3.48, 2.254, 18.463], [6.26, 9.772, 13.546], [7.732, 9.372, 22.182], [6.259, 4.327, 17.456], [10.151, 0.665, 18.932], [7.874, 4.265, 18.695], [2.481, 5.87, 22.182], [6.258, 9.37, 20.796], [2.48, 2.372, 22.19], [9.019, 4.122, 22.559], [2.26, 0.537, 18.398], [1.327, 0.62, 22.614], [4.732, 5.697, 17.143], [10.338, 4.094, 18.781], [10.095, 9.51, 16.883], [7.65, 0.62, 18.809], [9.018, 0.62, 22.56], [2.09, 7.745, 19.105], [2.156, 10.09, 15.904], [9.109, 5.859, 18.303], [6.576, 0.62, 22.611], [4.839, 7.684, 19.002], [3.769, 0.623, 22.559], [1.331, 4.124, 22.617], [10.396, 7.623, 21.083], [8.654, 2.33, 18.443], [3.16, 6.186, 18.462], [10.395, 4.12, 21.091], [9.728, 7.617, 18.945], [8.986, 5.873, 20.599], [9.023, 7.624, 22.552], [3.739, 5.868, 20.599], [2.48, 9.375, 22.18], [3.736, 2.375, 20.604], [5.143, 4.117, 21.09], [4.654, 9.61, 16.978], [6.26, 5.866, 20.8], [0.619, 0.759, 16.836], [3.298, 7.664, 16.962], [9.335, 6.32, 16.242], [7.656, 6.282, 15.713], [2.048, 9.444, 12.83], [0.985, 7.613, 15.841], [7.265, 4.54, 12.268], [1.335, 5.571, 17.274], [9.659, 2.137, 16.833], [7.095, 9.073, 17.564], [6.929, 2.418, 17.236], [2.107, 2.772, 13.566], [6.617, 7.597, 15.24]]}, "structure_after_r2SCAN": {"cell_angstrom": [10.5, 10.5, 28.0], "elements": "O O O O Si O Si O O O O O Si O O Si Si Si O Si Si O O O Si O Si O O Si O O O Si O O O O O Si Si O O Si O O O O O Si Si O O O O O O Si Si O Si O O O Si Si O O Si O O Si O Hf Hf O O O O O O O O O O O O Hf O O Hf Hf O O O Hf Hf O O Hf O Hf Hf O Hf Hf Hf Hf O O Hf O Hf O O O O O O O O O O Hf O O O O Hf Hf Hf Hf O O O O Hf O Hf O O Hf O O Ge Sr Sr O O O O O Ge O", "tags": "0100111100100001010001101111000100100000111011001000101111110001101011012121122222111221122212221112111211211122221211112111212221121222222121111111111111", "positions_angstrom": [[7.958, 3.794, 7.744], [6.269, 8.699, 10.111], [5.118, 6.359, 5.444], [9.864, 5.05, 6.193], [2.946, 9.601, 9.724], [10.301, 0.19, 10.085], [3.03, 4.317, 11.232], [9.474, 3.183, 13.332], [9.252, 0.925, 7.895], [0.346, 1.408, 5.762], [5.8, 6.292, 10.88], [6.62, 9.999, 7.758], [1.799, 3.466, 8.706], [5.679, 4.941, 7.532], [5.818, 0.955, 5.584], [9.991, 1.645, 13.262], [1.825, 1.175, 6.44], [7.768, 1.134, 11.574], [1.164, 7.209, 6.65], [4.845, 2.131, 6.135], [5.746, 4.946, 5.9], [6.302, 3.826, 9.825], [9.888, 4.952, 11.5], [1.703, 10.051, 6.445], [0.916, 1.292, 10.394], [8.421, 2.578, 11.138], [6.835, 7.511, 11.026], [6.929, 8.192, 12.479], [5.318, 7.782, 7.773], [0.31, 5.913, 7.224], [3.46, 8.271, 6.098], [1.996, 5.542, 11.267], [8.858, 8.914, 8.924], [5.643, 9.071, 8.706], [3.082, 8.757, 11.0], [2.117, 8.838, 8.524], [7.311, 4.863, 5.435], [4.976, 3.59, 5.383], [1.847, 2.175, 7.728], [2.095, 8.552, 6.925], [9.428, 7.484, 9.528], [8.857, 0.618, 12.762], [7.761, 0.426, 10.126], [9.296, 1.217, 6.265], [1.533, 1.598, 17.039], [3.072, 3.821, 9.655], [4.357, 10.012, 9.024], [9.771, 6.56, 8.25], [8.182, 6.913, 10.369], [6.4, 3.652, 8.216], [5.002, 7.804, 6.173], [8.697, 2.614, 5.689], [0.159, 7.353, 10.604], [8.28, 0.032, 5.716], [0.726, 1.377, 12.08], [2.428, 3.256, 12.315], [4.558, 4.365, 11.754], [8.984, -0.008, 9.173], [8.778, 3.905, 12.01], [0.628, 6.778, 13.145], [6.719, 10.214, 6.12], [3.318, 1.574, 5.862], [5.481, 2.404, 7.645], [0.757, 2.807, 9.837], [1.118, 3.012, 17.699], [8.514, 4.124, 6.247], [2.317, 0.632, 10.05], [6.064, 8.851, 5.496], [6.018, 4.727, 11.155], [6.359, 0.858, 12.252], [1.253, 4.799, 7.957], [0.531, 6.145, 11.698], [6.125, 1.225, 20.58], [6.048, -0.614, 17.198], [7.589, 1.223, 21.972], [0.58, 1.418, 14.463], [6.988, 5.185, 17.402], [0.871, 4.726, 20.583], [0.872, 8.23, 20.58], [0.874, 1.229, 20.589], [8.847, 8.239, 20.382], [3.636, 6.479, 22.339], [4.706, -0.481, 18.781], [2.287, 3.062, 18.824], [6.055, -0.525, 15.057], [6.442, 2.971, 22.402], [3.599, 8.24, 20.383], [8.746, 8.324, 18.207], [4.086, 9.002, 13.566], [3.634, 2.977, 22.349], [5.012, 6.474, 20.873], [7.594, 4.722, 21.971], [4.241, 0.86, 16.568], [1.197, 6.478, 22.392], [8.85, 1.226, 20.39], [5.006, -0.524, 20.872], [3.638, -0.651, 15.296], [4.774, 2.669, 18.741], [3.395, 0.938, 13.778], [10.256, -0.522, 20.874], [6.954, 3.367, 15.379], [5.351, 6.559, 16.697], [3.177, 8.091, 18.351], [6.447, 6.473, 22.398], [3.328, 1.194, 18.317], [5.896, 9.602, 13.239], [7.594, 8.227, 21.968], [6.042, 3.137, 17.272], [10.044, -0.462, 18.705], [7.644, 3.076, 18.553], [2.344, 4.726, 21.968], [6.121, 8.225, 20.583], [2.342, 1.227, 21.977], [8.882, 2.977, 22.346], [2.185, -0.657, 18.006], [1.19, -0.524, 22.401], [4.597, 4.562, 16.822], [10.163, 3.043, 18.485], [9.94, 8.467, 16.611], [7.528, -0.556, 18.61], [8.881, -0.525, 22.347], [1.984, 6.586, 18.754], [1.739, 9.403, 15.288], [8.812, 4.716, 18.194], [6.439, -0.524, 22.398], [4.732, 6.555, 18.713], [3.632, -0.522, 22.345], [1.193, 2.98, 22.404], [10.259, 6.478, 20.87], [8.466, 1.177, 18.261], [3.108, 4.996, 18.189], [10.258, 2.975, 20.878], [9.571, 6.489, 18.69], [8.849, 4.728, 20.386], [8.886, 6.48, 22.339], [3.601, 4.723, 20.386], [2.343, 8.23, 21.967], [3.599, 1.23, 20.391], [5.006, 2.972, 20.877], [4.47, 8.549, 16.656], [6.123, 4.721, 20.587], [0.478, -0.276, 16.792], [3.17, 6.55, 16.669], [9.204, 5.073, 16.108], [7.542, 4.965, 15.531], [1.636, 8.827, 12.757], [0.788, 6.536, 15.783], [7.298, 4.565, 12.194], [1.414, 4.377, 16.902], [9.424, 0.934, 16.586], [6.962, 7.948, 17.244], [6.777, 1.246, 17.102], [2.154, 2.005, 13.426], [6.473, 6.194, 14.972]]}, "run_times": ["melt and quench of 2 cells with the learned potential PET-MAD, 64 runs (154 atoms): 1,842 to 5,367 s each on 4 vCPUs (AMD EPYC, Intel Xeon).", "r²SCAN relaxation, 128 runs (154 atoms): 109 to 813 s each on 16 vCPUs (AMD EPYC, Intel Xeon).", "HSE06 single point, 4 runs (154 atoms): 447 to 645 s each on 16 vCPUs (AMD EPYC)."]}